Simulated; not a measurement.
{"formula": "CsHPO3F", "space_group": "P-1", "property": "Bader charges", "method": {"name": "r²SCAN, with Bader's analysis of the density", "program": "our DFT code", "known_error": "In our tests on over 100 crystals, our DFT code's and VASP's mean charges of an element differed by 0.01 e in the median, and by about 0.3 e at most, in perchlorates, where our DFT code's match a calculation with all the electrons."}, "notes": ["Sites are numbered by element in the order of the structure's list, and are given only where an element's atoms differ by 0.05 e or more.", "A Bader charge is not an oxidation state: in a salt it's usually smaller, and in an alloy it also counts how the atoms share the space.", "Our own script averages the atoms' charges, and gives any maximum of the density on a bond between two like atoms of a non-metal or metalloid to those atoms.", "The remaining notes are on the crystal's structure and ground state.", "The gap in r²SCAN is typically 20 to 30% too narrow, by our tests."], "values": {"mean_charges_e": {"Cs": 0.93, "H": 0.66, "P": 3.87, "O": -1.53, "F": -0.85}, "charges_of_unlike_sites_e": {"O1": -1.56, "O2": -1.49, "O3": -1.55}, "mean_basin_volumes_Å3": {"Cs": 36.0, "H": 1.2, "P": 3.0, "O": 18.8, "F": 17.4}}, "structure": {"cell": {"a": 5.459, "b": 5.911, "c": 7.741, "alpha": 110.2, "beta": 102.01, "gamma": 91.68}, "sites": [["Cs", "2i", 0.0967, 0.363, 0.2315], ["H", "2i", 0.4639, 0.8144, 0.5364], ["P", "2i", 0.3388, 0.1341, 0.7333], ["O", "2i", 0.1153, 0.1694, 0.8163], ["O", "2i", 0.36, 0.8561, 0.6368], ["O", "2i", 0.3828, 0.2736, 0.6108], ["F", "2i", 0.4198, 0.7862, 0.0941]], "relaxed_in": "r²SCAN", "starting_structure": "a calculated one from the Materials Project"}, "ground_state": {"method": "r²SCAN", "program": "our DFT code", "energy_above_hull_meV_per_atom": 0, "magnetic_order": "none"}, "run_times": {"this_property": ["Our DFT code, r²SCAN single point with Bader charges (14 atoms, 200 k-points): 17 s on 16 vCPUs (Intel Xeon)."]}}